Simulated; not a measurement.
{"formula": "Sr2Pd2Si", "space_group": "Fdd2", "property": "electric field gradients and quadrupole couplings", "method": {"name": "r²SCAN", "program": "our DFT code", "known_error": "In our tests on 74 crystals, 83 quadrupole couplings of various elements lay typically 10% from the measured ones, and within 25% four times in five, though small ones can be far off."}, "notes": ["The gradients are for atoms at rest. Vzz is the tensor's principal value of largest size. A coupling is the size of eQVzz/h, for the isotope's tabulated quadrupole moment Q (Stone, IAEA, INDC(NDS)-0833, 2021).", "The gradient at Pd is what is left of large parts that cancel. In our repeats of gradients over 0.3 × 10²¹ V/m² that passed our other checks, our DFT code's and VASP's sizes differed by over a quarter at 3 of 36 sites of Pd and 12 of 55 of Pt."], "caution": "Some of these results are doubtful; see the notes after them.", "values": {"sites": {"Sr": {"Vzz_1e21_V_per_m2": -7.62, "asymmetry": 0.79, "isotope": "87Sr", "quadrupole_coupling_size_MHz": 56.2, "highest_NQR_line_MHz": 8.88}, "Pd": {"Vzz_1e21_V_per_m2": -14.0, "asymmetry": 0.77, "Vzz_axis": "at 18° to its shortest bond (to Si)", "isotope": "105Pd", "quadrupole_coupling_size_MHz": 223, "highest_NQR_line_MHz": 61.4}, "Si": {"Vzz_1e21_V_per_m2": 1.71, "asymmetry": 0.91}}}, "structure": {"cell": {"a": 10.34, "b": 15.362, "c": 5.918}, "sites": [["Sr", "16b", 0.083, 0.202, 0], ["Pd", "16b", 0.0939, 0.1284, 0.4942], ["Si", "8a", 0, 0, 0.2861]], "relaxed_in": "r²SCAN", "starting_structure": "a guess, made by putting other elements into another crystal's structure, and relaxing or resizing it with learned potentials"}, "ground_state": {"method": "r²SCAN", "program": "our DFT code", "energy_above_hull_meV_per_atom": 0, "magnetic_order": "none"}, "notes_on_the_results": {"notes": ["By Löwdin's projections, Pd's d orbitals hold 9.38 electrons, and dxy + dx²−y² − (dxz + dyz)/2 − dz² is +0.12, with z along the axis of Vzz. These counts move charge from anions to cations, so they compare only between sites with like neighbours, and to about 0.03 electron. A positive imbalance makes Vzz more positive, but uneven p orbitals, which aren't counted, often outweigh it.", "At Sr and Si, a coarser mesh of k-points may change the gradient by up to a quarter, or by 0.04 × 10²¹ V/m² where it is small.", "Where the asymmetry is near 1, Vzz's sign and axis say little.", "The remaining notes are on the crystal's structure and ground state.", "Learned potentials relaxed some other structures of this formula and put them higher, and DFT didn't calculate them, so one may still be lower."]}, "run_times": {"this_property": ["Our DFT code, r²SCAN single point with electric field gradients, 2 runs (10 atoms): 18 s (864 k-points) and 36 s (2,025 k-points) on 16 vCPUs (AMD EPYC).", "Our DFT code, r²SCAN single point (10 atoms, 480 k-points): 17 s on 16 vCPUs (AMD EPYC).", "Together these used 19 vCPU-minutes."]}}